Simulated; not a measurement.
{"formula": "C20H20N4", "space_group": "P-1", "property": "spin–orbit splittings at the band edges", "method": {"name": "r²SCAN with spin–orbit coupling", "program": "dft", "known_error": "In our tests on 11 semiconductors with no atom heavier than tellurium, r²SCAN's split-off energies were typically 5% under the measured ones (in Carrier and Wei, arXiv:cond-mat/0403409), while its gaps are usually too narrow, and its spin splittings have had only one test against measurement (Sakano et al., arXiv:1205.3005)."}, "notes": ["The bands, and so the gap, were made self-consistent with spin–orbit coupling, with no atom moved.", "The crystal has an inversion, which with time reversal keeps every level twofold, so no band's spins are split.", "Coordinates of k are in the reciprocal axes of the conventional cell.", "The remaining notes are on the crystal's structure and ground state.", "In a crystal of molecules, the gap in r²SCAN+rVV10 was typically 35 to 45% narrower than by G₀W₀ in our tests."], "values": {"r²SCAN_gap_without_the_coupling_eV": 2.76, "r²SCAN_gap_with_the_coupling_eV": 2.76, "valence_top_at": "near k = (0.47, −0.03, 0.5)", "conduction_bottom_at": "zone-boundary point k = (0.5, 0.5, 0.5)", "valence_spin_splitting_meV": 0, "valence_spin_splitting_coefficient_α_eV_Å": 0, "conduction_spin_splitting_meV": 0, "conduction_spin_splitting_coefficient_α_eV_Å": 0}, "structure": {"cell": {"a": 6.037, "b": 7.04, "c": 9.964, "alpha": 79.33, "beta": 75.23, "gamma": 79.34}, "sites": [["C", "2i", 0.0651, 0.2218, 0.0478], ["C", "2i", 0.1024, 0.2251, 0.7996], ["C", "2i", 0.135, 0.7136, 0.1811], ["C", "2i", 0.1733, 0.7138, 0.9339], ["C", "2i", 0.1702, 0.1825, 0.1645], ["C", "2i", 0.2013, 0.1913, 0.9151], ["C", "2i", 0.2569, 0.1963, 0.6583], ["C", "2i", 0.2707, 0.6836, 0.049], ["C", "2i", 0.2646, 0.5362, 0.5651], ["C", "2i", 0.4122, 0.6986, 0.5134], ["H", "2i", 0.1251, 0.5739, 0.6543], ["H", "2i", 0.1522, 0.1889, 0.5837], ["H", "2i", 0.2173, 0.6903, 0.2691], ["H", "2i", 0.1832, 0.5209, 0.4809], ["H", "2i", 0.2793, 0.6908, 0.831], ["H", "2i", 0.3061, 0.8345, 0.4804], ["H", "2i", 0.373, 0.0579, 0.6677], ["H", "2i", 0.3849, 0.1385, 0.9016], ["H", "2i", 0.4549, 0.6368, 0.0363], ["H", "2i", 0.4847, 0.7227, 0.5992], ["N", "2i", 0.2577, 0.149, 0.2588], ["N", "2i", 0.4023, 0.3514, 0.6065]], "relaxed_in": "r²SCAN+rVV10", "starting_structure": "a measured one from the Crystallography Open Database"}, "ground_state": {"method": "r²SCAN+rVV10", "program": "dft", "energy_above_hull_meV_per_atom": 204, "magnetic_order": "none"}, "notes_on_the_results": {"notes": ["Without the coupling, neither edge is a threefold level that lies clear of the other bands, so no split-off energy is given."]}, "run_times": {"this_property": ["r²SCAN single point, 2 runs (44 atoms): 6 s (24 k-points) and 14 s (96 k-points) on 16 vCPUs (Intel Xeon).", "r²SCAN single point with band energies, 3 runs (44 atoms, 24 k-points): from 10 s (bands at 15 k-points) to 19 s (bands at 115 k-points) on 16 vCPUs (Intel Xeon), summing to 40 s.", "r²SCAN+SOC single point with band energies (44 atoms, 24 k-points, with a search for the band edges over many further k-points): 22 s on 16 vCPUs (Intel Xeon).", "Together these used 22 vCPU-minutes."]}}